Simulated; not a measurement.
{"material": "amorphous SiO₂/largely crystalline HfO₂ with an oxide layer of 50% Ba and 50% Te", "family": "dipole layers between amorphous silica and largely crystalline hafnia", "design": {"dopant": "Te", "codopant": "Ba", "share": 50}, "added_cations_1e14_per_cm2": {"Ba": 3.63, "Te": 3.63}, "method": "Learned potentials made this structure. NEP89 quenched the two films, and PET-MAD relaxed them, and then, with every mass set to 25 u, melted the middle of the stack at 5000 K, held it at 3200 K for 4.5 ps, cooled it to 1400 K in 9 ps and then to 100 K, and relaxed it. r²SCAN at 500 eV (PAW, Γ point, dipole correction) then relaxed it for up to 12 steps, towards 0.12 eV/Å. Atoms tagged 0 stayed where the potentials put them, and those tagged 2 moved as one body. The undoped stacks' and crystalline oxides' values were calculated beforehand in the DFT code, with the same PAW files. A threshold shift is the vacuum step of a blank, which is the same stack with a layer of HfO₂, less this stack's.", "check_against_measurements": "This method missed its check: for six elements, differences between mean shifts were 0.32 V off, where 0.25 was allowed and predicting no change gives 0.44. That supports a large change's direction, and not its size. The other quantities are unchecked. No measured shift was compared for Ba. No measured shift was compared for Te.", "limits": "There is no silicon channel, gate metal or fixed charge, and the layer was put at the interface by hand. The potentials have no explicit long-range electrostatics. PET-MAD's energies favour large dipoles more than r²SCAN's do, so it probably exaggerates differences between layers. The slab's free faces can set its gap. The melt's height is fixed by an assumed volume for each oxide, which the added thickness mostly repeats.", "note": "This is one small glass. Its step scatters from glass to glass by 0.6 to 1.2 V, depending on the layer, so only the mean of many is a prediction. A state's shares are as the DFT code divides it among the atoms, and another division would give other shares.", "zero_of_the_shifts": "The blank only adds HfO₂ to HfO₂, which should shift nothing, yet its vacuum step lies 0.26 ± 0.05 V from that of the stack with no layer, for an unknown cause. So the zero of these shifts is unsure by about that much, and those from the blank were mostly more negative than the measured ones.", "threshold_shift_of_all_cells_V": {"mean": -1.042, "standard_error": 0.08, "cells": 127, "mean_from_the_stack_with_no_layer": -0.766}, "r2SCAN": {"vacuum_step_hafnia_less_silica_eV": -1.118, "slab_gap_eV": 3.276, "highest_filled_state_shares": {"O": 0.94, "Si": 0.04, "Hf": 0.0, "Ba": 0.01, "Te": 0.01}, "lowest_empty_state_shares": {"O": 0.44, "Si": 0.0, "Hf": 0.06, "Ba": 0.01, "Te": 0.48}, "threshold_shift_V": -0.673, "largest_force_left_eV_per_angstrom": 1.003, "dopants": {"Ba": {"effective_coordination_number": 4.96, "oxygen_bond_angstrom": 2.662, "share_of_its_oxygens_on_Si": 0.21, "share_of_its_oxygens_on_Hf": 0.58}, "Te": {"effective_coordination_number": 3.31, "oxygen_bond_angstrom": 1.921, "share_of_its_oxygens_on_Si": 0.08, "share_of_its_oxygens_on_Hf": 0.62}}, "Si_O_Si_bridges": 45, "oxygens_on_one_Si": 5, "O_O_bonds": 0}, "structure_from_the_learned_potentials": {"cell_angstrom": [10.5, 10.5, 30.0], "elements": "O O Si O Si O Si O O O O Si O Si O O Si O O O O O O Si O O O O Si O O O Si Si Si O O Si O O Si O Si O O Si Si O O Si O Si Si O Si Si O O O O O O O O O O O Si O O Si Si Hf O O Hf O Hf Hf O O O O O O Hf O Hf O O O O O Hf Hf O Hf Hf O O Hf Hf O O Hf Hf Hf O O Hf O Hf O O O O O O Hf Hf O O O Hf O Hf O O O O O O O O O O O O Hf O O O Hf Hf O O Ba O Te O O O O Te Ba Te Te O O Ba Ba O O O", "tags": "11100011000100101010111111001111011110100100110001010000101110011011010122222211221222221121222212211121121121211122221212121121112111112112112111111111111111111111", "positions_angstrom": [[6.85, 2.546, 10.382], [3.22, 5.539, 10.04], [0.551, 6.266, 10.937], [10.055, 2.446, 9.043], [4.059, 4.326, 6.093], [10.076, 6.903, 7.885], [3.234, 5.6, 11.662], [6.371, 0.034, 11.526], [9.13, 8.247, 6.006], [6.52, 6.773, 7.848], [8.006, 0.011, 5.938], [4.251, 8.516, 8.717], [5.602, 4.932, 6.027], [1.937, 6.441, 5.785], [1.115, 7.351, 9.851], [5.473, 0.71, 6.676], [6.058, 5.802, 11.98], [7.048, 4.171, 8.08], [7.135, 6.955, 12.339], [9.766, 10.467, 7.791], [8.933, 0.413, 10.258], [5.386, 8.014, 9.753], [4.191, 8.244, 7.234], [3.204, 0.657, 9.464], [4.79, 3.598, 9.475], [9.715, 6.802, 11.659], [3.003, 5.303, 5.247], [2.064, 6.485, 7.41], [9.055, 0.094, 11.834], [9.898, 5.962, 15.4], [2.072, 3.312, 9.391], [4.549, 6.531, 12.021], [3.913, 1.186, 6.52], [8.363, 7.681, 11.523], [6.372, 3.863, 9.56], [4.314, 3.156, 14.738], [1.772, 6.195, 12.047], [9.46, 9.825, 6.301], [6.508, 5.183, 10.548], [7.665, 1.368, 8.133], [1.809, 9.397, 6.043], [7.998, 7.801, 9.946], [6.841, 5.403, 7.025], [6.835, 9.361, 8.052], [8.568, 9.098, 12.226], [0.587, 3.24, 10.041], [6.793, 7.977, 8.907], [0.389, 10.054, 5.517], [3.007, 0.001, 5.81], [4.73, 3.504, 13.252], [3.948, 2.685, 5.801], [3.367, 4.22, 9.102], [1.074, 7.456, 8.246], [0.328, 6.162, 5.48], [9.141, 1.09, 8.807], [9.542, 6.713, 6.358], [3.506, 9.053, 15.234], [3.537, 4.511, 7.574], [4.463, 1.228, 10.254], [5.304, 2.216, 12.491], [0.179, 4.805, 10.314], [3.166, 1.264, 7.965], [1.465, 8.93, 7.605], [0.674, 2.544, 11.53], [3.383, 9.521, 9.574], [2.218, 7.992, 5.281], [0.152, 0.044, 12.155], [5.832, 1.458, 11.139], [8.254, 5.712, 6.245], [1.786, 0.779, 10.202], [6.946, 0.243, 7.182], [1.374, 1.031, 11.768], [9.835, 8.873, 24.315], [2.831, 2.376, 22.747], [8.08, 4.78, 24.742], [8.084, 0.966, 23.227], [9.829, 2.378, 22.744], [4.582, 0.966, 23.23], [4.588, 5.561, 19.19], [8.031, 1.264, 21.136], [2.832, 7.624, 22.73], [1.083, 10.018, 24.747], [7.822, 4.836, 17.108], [8.086, 10.022, 24.748], [9.833, 5.097, 22.928], [6.334, 8.875, 24.319], [6.332, 10.351, 22.938], [1.085, 6.212, 23.21], [8.061, 3.16, 14.986], [0.967, 3.668, 20.786], [4.58, 10.022, 24.753], [1.51, 10.087, 17.229], [9.838, 7.624, 22.728], [2.834, 3.629, 24.328], [6.332, 3.633, 24.323], [8.081, 2.336, 24.699], [2.874, 2.916, 20.716], [9.831, 3.63, 24.326], [9.834, 10.351, 22.932], [6.206, 4.327, 19.042], [4.473, 0.344, 19.283], [8.129, 5.13, 19.17], [4.584, 2.334, 24.704], [2.992, 9.54, 19.369], [6.507, 7.834, 20.691], [1.083, 0.965, 23.226], [9.775, 2.493, 20.597], [0.867, 6.363, 20.984], [1.083, 7.576, 24.686], [9.864, 7.647, 20.605], [1.083, 4.774, 24.744], [0.84, 5.091, 19.317], [9.736, 3.87, 19.0], [0.209, 8.986, 19.478], [6.333, 5.098, 22.922], [8.086, 7.582, 24.681], [6.328, 2.377, 22.743], [2.835, 5.094, 22.93], [3.222, 8.907, 17.128], [8.084, 6.215, 23.208], [9.757, 6.464, 18.895], [4.584, 4.778, 24.744], [8.065, 6.427, 20.983], [2.833, 8.873, 24.318], [1.044, 1.138, 21.056], [7.935, 0.07, 19.464], [1.079, 2.331, 24.7], [4.908, 6.624, 20.874], [5.968, 9.456, 19.625], [6.405, 1.509, 19.053], [6.335, 7.627, 22.729], [2.819, 4.778, 19.516], [8.06, 3.765, 20.759], [4.474, 0.103, 17.308], [9.721, 1.04, 19.113], [2.036, 7.079, 17.107], [4.586, 7.581, 24.681], [8.25, 9.02, 20.714], [6.285, 2.798, 20.679], [2.833, 10.349, 22.934], [6.944, 7.02, 18.764], [4.597, 1.327, 21.099], [4.583, 6.213, 23.209], [1.263, 0.124, 19.239], [8.425, 1.236, 12.839], [7.953, 9.483, 17.722], [6.008, 2.835, 16.696], [7.575, 7.391, 16.041], [2.527, 5.419, 16.281], [4.525, 7.423, 18.039], [1.32, 4.467, 17.321], [3.481, 4.182, 12.387], [4.623, 3.89, 20.886], [8.116, 5.524, 15.381], [4.431, 9.376, 12.76], [6.412, 8.274, 17.357], [9.309, 2.783, 13.618], [2.845, 1.728, 19.09], [5.933, 4.666, 13.127], [10.135, 8.261, 16.799], [2.401, 1.293, 15.333], [4.142, 4.925, 17.146], [2.574, 0.822, 12.777], [0.1, 1.929, 14.587]]}, "structure_after_r2SCAN": {"cell_angstrom": [10.5, 10.5, 30.0], "elements": "O O Si O Si O Si O O O O Si O Si O O Si O O O O O O Si O O O O Si O O O Si Si Si O O Si O O Si O Si O O Si Si O O Si O Si Si O Si Si O O O O O O O O O O O Si O O Si Si Hf O O Hf O Hf Hf O O O O O O Hf O Hf O O O O O Hf Hf O Hf Hf O O Hf Hf O O Hf Hf Hf O O Hf O Hf O O O O O O Hf Hf O O O Hf O Hf O O O O O O O O O O O O Hf O O O Hf Hf O O Ba O Te O O O O Te Ba Te Te O O Ba Ba O O O", "tags": "11100011000100101010111111001111011110100100110001010000101110011011010122222211221222221121222212211121121121211122221212121121112111112112112111111111111111111111", "positions_angstrom": [[6.887, 2.628, 10.397], [3.219, 5.605, 9.993], [0.544, 6.271, 10.915], [10.055, 2.446, 9.043], [4.059, 4.326, 6.093], [10.076, 6.903, 7.885], [3.248, 5.644, 11.618], [6.387, 0.056, 11.472], [9.13, 8.247, 6.006], [6.52, 6.773, 7.848], [8.006, 0.011, 5.938], [4.251, 8.546, 8.733], [5.602, 4.932, 6.027], [1.937, 6.441, 5.785], [1.104, 7.384, 9.854], [5.473, 0.71, 6.676], [6.049, 5.917, 11.911], [7.048, 4.171, 8.08], [7.13, 7.051, 12.295], [9.766, 10.467, 7.791], [8.999, 0.395, 10.247], [5.391, 8.024, 9.75], [4.193, 8.28, 7.249], [3.238, 0.712, 9.495], [4.792, 3.646, 9.498], [9.701, 6.78, 11.653], [3.003, 5.303, 5.247], [2.064, 6.485, 7.41], [9.135, 0.106, 11.823], [10.622, 6.833, 15.234], [2.079, 3.336, 9.393], [4.53, 6.609, 11.993], [3.913, 1.186, 6.52], [8.386, 7.715, 11.485], [6.372, 3.926, 9.564], [4.409, 3.473, 14.69], [1.758, 6.15, 12.022], [9.46, 9.825, 6.301], [6.503, 5.293, 10.477], [7.665, 1.368, 8.133], [1.809, 9.397, 6.043], [8.03, 7.828, 9.91], [6.841, 5.403, 7.025], [6.835, 9.361, 8.052], [8.671, 9.106, 12.202], [0.578, 3.278, 10.015], [6.793, 7.977, 8.907], [0.389, 10.054, 5.517], [3.007, 0.001, 5.81], [4.819, 3.6, 13.176], [3.948, 2.685, 5.801], [3.368, 4.254, 9.107], [1.074, 7.456, 8.246], [0.328, 6.162, 5.48], [9.141, 1.09, 8.807], [9.542, 6.713, 6.358], [3.817, 8.883, 15.236], [3.537, 4.511, 7.574], [4.52, 1.285, 10.241], [5.357, 2.24, 12.505], [0.161, 4.848, 10.22], [3.166, 1.264, 7.965], [1.465, 8.93, 7.605], [0.618, 2.646, 11.522], [3.399, 9.576, 9.575], [2.218, 7.992, 5.281], [0.217, 0.121, 12.21], [5.89, 1.503, 11.13], [8.254, 5.712, 6.245], [1.91, 0.862, 10.374], [6.946, 0.243, 7.182], [1.39, 1.205, 11.9], [10.566, 9.695, 24.01], [3.562, 3.198, 22.441], [8.811, 5.602, 24.436], [8.814, 1.787, 22.921], [10.56, 3.2, 22.438], [5.313, 1.787, 22.924], [5.301, 6.292, 18.933], [8.767, 2.048, 20.816], [3.562, 8.445, 22.425], [1.814, 10.839, 24.442], [8.579, 5.456, 16.779], [8.817, 10.844, 24.442], [10.564, 5.918, 22.622], [7.064, 9.696, 24.014], [7.062, 11.172, 22.632], [1.815, 7.033, 22.904], [7.73, 2.988, 14.717], [1.692, 4.514, 20.43], [5.31, 10.843, 24.447], [2.145, 10.834, 17.032], [10.569, 8.446, 22.422], [3.564, 4.451, 24.023], [7.063, 4.454, 24.018], [8.811, 3.158, 24.394], [3.55, 3.682, 20.387], [10.562, 4.452, 24.02], [10.565, 11.172, 22.626], [6.909, 5.05, 18.749], [5.148, 1.026, 19.023], [8.843, 5.87, 18.828], [5.315, 3.156, 24.398], [3.625, 10.285, 19.252], [7.226, 8.559, 20.399], [1.814, 1.786, 22.92], [10.514, 3.354, 20.277], [1.588, 7.175, 20.614], [1.813, 8.397, 24.38], [10.545, 8.402, 20.303], [1.814, 5.596, 24.438], [1.597, 5.964, 18.889], [10.497, 4.704, 18.658], [0.792, 9.839, 19.234], [7.064, 5.919, 22.616], [8.816, 8.403, 24.376], [7.059, 3.198, 22.438], [3.565, 5.916, 22.624], [3.768, 9.49, 17.05], [8.814, 7.036, 22.902], [10.401, 7.277, 18.569], [5.315, 5.6, 24.438], [8.775, 7.197, 20.69], [3.563, 9.694, 24.012], [1.798, 1.998, 20.755], [8.708, 0.837, 19.154], [1.809, 3.153, 24.395], [5.62, 7.359, 20.624], [6.662, 10.089, 19.18], [7.097, 2.174, 18.768], [7.066, 8.449, 22.424], [3.55, 5.461, 19.166], [8.78, 4.534, 20.419], [5.1, 0.532, 17.054], [10.45, 1.889, 18.788], [2.518, 7.538, 17.475], [5.317, 8.402, 24.376], [8.902, 9.798, 20.423], [7.002, 3.535, 20.359], [3.563, 11.17, 22.629], [7.604, 7.707, 18.462], [5.336, 2.047, 20.792], [5.314, 7.035, 22.903], [1.941, 0.895, 19.013], [8.418, 1.207, 12.776], [8.631, 10.153, 17.455], [6.264, 3.512, 16.517], [8.177, 8.02, 15.722], [3.183, 6.297, 16.078], [5.169, 8.186, 17.907], [2.134, 4.948, 16.892], [3.559, 4.204, 12.27], [5.33, 4.62, 20.591], [8.859, 6.355, 15.164], [4.345, 9.733, 12.87], [7.027, 9.033, 17.157], [8.984, 2.946, 13.399], [3.603, 2.457, 18.743], [6.014, 4.743, 13.012], [10.779, 9.088, 16.458], [2.142, 2.541, 15.525], [4.849, 5.793, 16.82], [2.497, 1.186, 13.04], [-0.057, 2.435, 14.4]]}, "run_times": ["melt and quench of 2 cells with the learned potential PET-MAD, 64 runs (164 atoms): 2,436 to 5,922 s each on 4 vCPUs (AMD EPYC, Intel Xeon).", "r²SCAN relaxation, 127 runs (164 atoms): 134 to 1,048 s each on 16 vCPUs (AMD EPYC, Intel Xeon).", "HSE06 single point, 4 runs (164 atoms): 400 to 877 s each on 16 vCPUs (AMD EPYC, Intel Xeon)."]}